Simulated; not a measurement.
{"formula": "V5Pd", "space_group": "Cmmm", "property": "magnetic moments under pressure", "method": {"name": "r²SCAN, from cells of slightly less and more volume with the shape and atoms relaxed, at 0 K", "program": "dft", "known_error": "In our tests of r²SCAN on three strongly magnetic metals, the net moment's fall with pressure was within 12% of the measured one in two of them, but three times too small in YFe₂, and in 29 crystals whose d ln m/d ln V was 1 or more, another meta-GGA found no magnetic order in half, and typically differed by a factor of two in the rest."}, "caution": "The crystal's structure or ground state is in some doubt; see the notes after the results.", "structure": {"cell": {"a": 4.349, "b": 12.336, "c": 3.035}, "sites": [["V", "2a", 0, 0, 0], ["V", "4i", 0, 0.3243, 0], ["V", "4j", 0, 0.166, 0.5], ["Pd", "2c", 0.5, 0, 0.5]], "relaxed_in": "r²SCAN", "starting_structure": "a calculated one from the Open Quantum Materials Database"}, "values": {"log_moment_slope_with_log_volume": 9.23, "hydrostatic_bulk_modulus_GPa": 163}, "ground_state": {"method": "r²SCAN", "program": "dft", "energy_above_hull_meV_per_atom": 23, "magnetic_order": "antiferromagnetic"}, "notes_on_the_results": {"notes": ["With 2% less and more volume (steps of 0.02 in ln V), and the shape and atoms relaxed, in the same magnetic order, the pressure changes by +3.36 and −3.15 GPa, which is a bulk modulus of 163 GPa. Each 1% of volume changes a by 0.24%, b by 0.35% and c by 0.41%.", "The integral of the spin density's size, which is 0.50 μB per atom, changes by −19.93% when squeezed and by +17.00% when stretched, so d ln m/d ln V is 9.23.", "The remaining notes are on the crystal's structure and ground state.", "The crystal lies 23 meV per atom above another structure of this formula, one built by analogy with a form of V₅Mn, in space group C2/m.", "Only some starts reach its moments, and DFT often gives such a metal moments that the real one lacks, so this one's may not be real."]}, "run_times": {"this_property": ["r²SCAN relaxation in a fixed cell, 6 runs (12 atoms, 528 k-points, spin-polarised): from 24 s (2 steps) to 40 s (4 steps) on 16 vCPUs (AMD EPYC), summing to 3.2 min."]}}